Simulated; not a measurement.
{"formula": "TlVI4", "space_group": "P-1", "property": "electric field gradients and quadrupole couplings", "method": {"name": "r²SCAN+U+rVV10 (U = 1 eV on V)", "program": "dft", "known_error": "In our tests on 74 crystals, none a known magnet or with a U, 83 quadrupole couplings lay typically 10% from the measured ones, but small ones can be far off, and in four salts with nearly degenerate d orbitals Fe's Mössbauer splittings were mostly 1.6 to 3 times too large."}, "notes": ["The gradients are for atoms at rest. Vzz is the tensor's principal value of largest size. A coupling is the size of eQVzz/h, for the isotope's tabulated quadrupole moment Q (Stone, IAEA, INDC(NDS)-0833, 2021). A site's number counts its element's sites in the structure's order.", "Spin–orbit coupling is left out, which can move the gradients at and beside Tl and I. In our tests it moved some heavy elements' by next to nothing, and Bi's in Bi₂Se₃ by over half.", "We haven't compared a gradient at Tl with measurement, so the known error doesn't cover it.", "The gradients are those of the magnetic state, whose order, uneven filling of the orbitals or slight distortion can give a site a gradient or an asymmetry that the structure's symmetry forbids. Where it makes a site's atoms differ, the largest is given. An NQR line leaves out the hyperfine field of that order, which would split it.", "The remaining notes are on the crystal's structure and ground state.", "In our tests on five chlorides and bromides, the gap in r²SCAN with a U was up to 1.5 eV too narrow.", "With spin–orbit coupling a gap in r²SCAN+U+rVV10 is usually too narrow, so it needn't be nearer the real one than the gap without.", "r²SCAN+U+rVV10 can choose the wrong magnetic order, or give one to a crystal that really has none.", "With a U, an order of the d orbitals can distort a crystal far more than it really does."], "caution": "The crystal's structure or ground state is in some doubt; see the notes after the results.", "values": {"sites": {"Tl": {"Vzz_1e21_V_per_m2": -10.4, "asymmetry": 0.28}, "V": {"Vzz_1e21_V_per_m2": -5.74, "asymmetry": 0.47, "isotope": "51V", "quadrupole_coupling_size_MHz": 7.22, "highest_NQR_line_MHz": 1.51}, "I1": {"Vzz_1e21_V_per_m2": -22.2, "asymmetry": 0.64, "Vzz_axis": "at 85° to its shortest bond (to V)", "isotope": "127I", "quadrupole_coupling_size_MHz": 369, "highest_NQR_line_MHz": 104}, "I2": {"Vzz_1e21_V_per_m2": 23.0, "asymmetry": 0.48, "Vzz_axis": "towards a neighbouring V", "isotope": "127I", "quadrupole_coupling_size_MHz": 383, "highest_NQR_line_MHz": 110}}}, "structure": {"cell": {"a": 4.113, "b": 6.985, "c": 8.461, "alpha": 106.01, "beta": 90.31, "gamma": 106.49}, "sites": [["Tl", "1a", 0, 0, 0], ["V", "1f", 0.5, 0, 0.5], ["I", "2i", 0.1202, 0.2365, 0.4141], ["I", "2i", 0.3603, 0.7235, 0.1871]], "relaxed_in": "r²SCAN+U+rVV10 (U = 1 eV on V)", "starting_structure": "a calculated one from the Alexandria database"}, "ground_state": {"method": "r²SCAN+U+rVV10", "program": "dft", "energy_above_hull_meV_per_atom": 51, "magnetic_order": "ferromagnetic", "kind_of_order_is_decided_in_this_method": false}, "notes_on_the_results": {"notes": ["By Löwdin's projections, I1's p orbital along the axis of Vzz holds 1.82 electrons, and the two across it 1.72 each on average; I2's p orbital along the axis of Vzz holds 1.68 electrons, and the two across it 1.80 each on average. These counts move charge from anions to cations, so they compare only between sites with like neighbours, and to about 0.03 electron. In our tests an imbalance of under 0.2 electron followed the gradient poorly.", "The remaining notes are on the crystal's structure and ground state.", "The crystal's relaxation began in space group C2/m with 6 atoms in the primitive cell, and didn't keep that symmetry.", "The magnetic order is undecided, since the lowest states are too close to rank with confidence.", "The electrons with a U may settle in several states, and this is the lowest that a search found in this cell."]}, "run_times": {"this_property": ["r²SCAN+U+rVV10 single point with electric field gradients (6 atoms, 192 k-points, spin-polarised): 62 s on 16 vCPUs (Intel Xeon).", "r²SCAN+U+rVV10 single point (6 atoms, 192 k-points, spin-polarised): 65 s on 16 vCPUs (Intel Xeon).", "Together these used 34 vCPU-minutes."]}}